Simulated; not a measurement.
{"material": "amorphous Zn₀.₉Zr₀.₁O₁.₁ on GaN", "family": "amorphous insulators on GaN and silicon carbide", "design": {"channel": "GaN", "host": "Zn", "guest": "Zr", "share": 0.1, "nitrogen": 0}, "what": "one periodic stack of amorphous Zn₀.₉Zr₀.₁O₁.₁ and GaN(0001), with two interfaces", "formula": "Ga120Zn60Zr7H18N120O83", "method": "Quenched from the melt with the learned potential PET-MAD, and partly relaxed in r²SCAN with the channel's inner planes held. The barriers use this stack's line-up, HSE06 edges for the channel, and dielectric-dependent PBE0 edges for the vibrating glass. The channel is two mirrored halves, whose backs are capped with hydrogen and face each other across a gap.", "check_against_measurements": {"summary": "Barriers for holes were compared with 18 photoemission values from three groups, mostly of simple oxides on GaN. A change of insulator within one group's values was 0.63 eV off, against 1.03 eV for predicting no change, but among the metal oxides alone it was hardly better than predicting no change. Barriers for electrons failed the same check (1.6 eV off, no better than no change), and oxynitrides, the interface's own dipole and the other properties are unchecked.", "properties": {"barrier for holes": {"bar": "missed, with an error in a change of 0.63 eV, where 0.5 was allowed and predicting no change gives 1.03", "least_change_taken_as_resolved": "0.65 eV"}}, "failed": {"barrier for electrons": "an error in a change of 1.63 eV, against a bar of 0.50 and 1.60 for predicting no change"}}, "known_limit": "Against 12 measured cases on GaN and SiC, ten of this method's conduction edges were within about 0.8 eV, as often high as low. MgO's was about 3 eV too low, and that of an oxide of Al and Ti 1.5 eV too high. So a change in the barrier for electrons between insulators was no better than predicting none.", "caveats": ["By our own rule, a cell is partly crystallised if its cations' strongest Bragg peak is over half a perfect crystal's. Glassy ones have 0.15 to 0.4 of it, and some lie between.", "The hybrid's gaps of these glasses can miss those of real films by about 2 eV either way. Silica's is 9.9 eV against a measured 8.9 (Afanas'ev and Stesmans, 2000), and MgO's barriers on GaN are 2.3 eV for holes and 0.1 for electrons, against a measured 1.2 and 2.8 (Supardan and colleagues, 2019)."], "against_photoemission": "This very pair wasn't compared. In the check's ZnO on GaN, the barrier for holes is 0.71 eV below one group's measured value. This design may miss by another amount.", "quench_ps": 14.4, "partly_crystallised": false, "strongest_bragg_peak_of_the_cations": 0.344, "barriers_ev": {"electrons": -0.354, "holes": 0.516}, "r2scan_gap_at_one_k_point_ev": 1.998, "largest_force_left_ev_angstrom": 0.078, "structure_from_learned_potential": {"lattice_angstrom": [[9.567, 5.524, 0.0], [-9.567, 5.524, 0.0], [0.0, 0.0, 48.896]], "sites_fractional": [["Ga", 0.0022, 0.5043, 0.5735], ["Ga", 0.1685, 0.8368, 0.5739], ["Ga", 0.999, 0.0059, 0.5732], ["Ga", 0.1676, 0.3367, 0.574], ["Ga", 0.3356, 0.6696, 0.5739], ["Ga", 0.3318, 0.1675, 0.5729], ["Ga", 0.4986, 0.5013, 0.5743], ["Ga", 0.6653, 0.8347, 0.5736], ["Ga", 0.4962, 0.0019, 0.5735], ["Ga", 0.6693, 0.337, 0.573], ["Ga", 0.8355, 0.6706, 0.5744], ["Ga", 0.8347, 0.1717, 0.5731], ["N", 0.1688, 0.6707, 0.5608], ["N", 0.3315, 0.0018, 0.56], ["N", 0.1667, 0.17, 0.5604], ["N", 0.3344, 0.5025, 0.5608], ["N", 0.5005, 0.8371, 0.5607], ["N", 0.5006, 0.3354, 0.561], ["N", 0.6674, 0.6676, 0.5614], ["N", 0.8311, 0.0023, 0.5605], ["N", 0.6654, 0.1684, 0.5607], ["N", 0.8349, 0.5047, 0.5608], ["N", 0.0005, 0.8371, 0.5613], ["N", 0.0016, 0.3375, 0.5604], ["Ga", 0.1672, 0.6673, 0.5209], ["Ga", 0.333, 1.0, 0.5204], ["Ga", 0.1667, 0.1672, 0.5206], ["Ga", 0.3335, 0.5003, 0.5209], ["Ga", 0.5, 0.8338, 0.5208], ["Ga", 0.5001, 0.3338, 0.5208], ["Ga", 0.6668, 0.6666, 0.5211], ["Ga", 0.8329, 0.0001, 0.5206], ["Ga", 0.6664, 0.1666, 0.5207], ["Ga", 0.8338, 0.5009, 0.5207], ["Ga", 0.0002, 0.8337, 0.521], ["Ga", 0.0005, 0.3339, 0.5207], ["N", 0.0, 0.5, 0.5076], ["N", 0.1667, 0.8333, 0.5076], ["N", 0.0, 0.0, 0.5076], ["N", 0.1667, 0.3333, 0.5076], ["N", 0.3333, 0.6667, 0.5076], ["N", 0.3333, 0.1667, 0.5076], ["N", 0.5, 0.5, 0.5076], ["N", 0.6667, 0.8333, 0.5076], ["N", 0.5, 0.0, 0.5076], ["N", 0.6667, 0.3333, 0.5076], ["N", 0.8333, 0.6667, 0.5076], ["N", 0.8333, 0.1667, 0.5076], ["Ga", 0.0, 0.5, 0.4676], ["Ga", 0.1667, 0.8333, 0.4676], ["Ga", 0.0, 0.0, 0.4676], ["Ga", 0.1667, 0.3333, 0.4676], ["Ga", 0.3333, 0.6667, 0.4676], ["Ga", 0.3333, 0.1667, 0.4676], ["Ga", 0.5, 0.5, 0.4676], ["Ga", 0.6667, 0.8333, 0.4676], ["Ga", 0.5, 0.0, 0.4676], ["Ga", 0.6667, 0.3333, 0.4676], ["Ga", 0.8333, 0.6667, 0.4676], ["Ga", 0.8333, 0.1667, 0.4676], ["N", 0.1667, 0.6667, 0.4545], ["N", 0.3333, 1.0, 0.4545], ["N", 0.1667, 0.1667, 0.4545], ["N", 0.3333, 0.5, 0.4545], ["N", 0.5, 0.8333, 0.4545], ["N", 0.5, 0.3333, 0.4545], ["N", 0.6667, 0.6667, 0.4545], ["N", 0.8333, 1.0, 0.4545], ["N", 0.6667, 0.1667, 0.4545], ["N", 0.8333, 0.5, 0.4545], ["N", 0.0, 0.8333, 0.4545], ["N", 1.0, 0.3333, 0.4545], ["Ga", 0.1667, 0.6667, 0.4145], ["Ga", 0.3333, 1.0, 0.4145], ["Ga", 0.1667, 0.1667, 0.4145], ["Ga", 0.3333, 0.5, 0.4145], ["Ga", 0.5, 0.8333, 0.4145], ["Ga", 0.5, 0.3333, 0.4145], ["Ga", 0.6667, 0.6667, 0.4145], ["Ga", 0.8333, 1.0, 0.4145], ["Ga", 0.6667, 0.1667, 0.4145], ["Ga", 0.8333, 0.5, 0.4145], ["Ga", 0.0, 0.8333, 0.4145], ["Ga", 1.0, 0.3333, 0.4145], ["N", 0.0, 0.5, 0.4014], ["N", 0.1667, 0.8333, 0.4014], ["N", 0.0, 0.0, 0.4014], ["N", 0.1667, 0.3333, 0.4014], ["N", 0.3333, 0.6667, 0.4014], ["N", 0.3333, 0.1667, 0.4014], ["N", 0.5, 0.5, 0.4014], ["N", 0.6667, 0.8333, 0.4014], ["N", 0.5, 0.0, 0.4014], ["N", 0.6667, 0.3333, 0.4014], ["N", 0.8333, 0.6667, 0.4014], ["N", 0.8333, 0.1667, 0.4014], ["Ga", 0.0, 0.5, 0.3614], ["Ga", 0.1667, 0.8333, 0.3614], ["Ga", 0.0, 0.0, 0.3614], ["Ga", 0.1667, 0.3333, 0.3614], ["Ga", 0.3333, 0.6667, 0.3614], ["Ga", 0.3333, 0.1667, 0.3614], ["Ga", 0.5, 0.5, 0.3614], ["Ga", 0.6667, 0.8333, 0.3614], ["Ga", 0.5, 0.0, 0.3614], ["Ga", 0.6667, 0.3333, 0.3614], ["Ga", 0.8333, 0.6667, 0.3614], ["Ga", 0.8333, 0.1667, 0.3614], ["N", 0.1667, 0.6667, 0.3483], ["N", 0.3333, 1.0, 0.3483], ["N", 0.1667, 0.1667, 0.3483], ["N", 0.3333, 0.5, 0.3483], ["N", 0.5, 0.8333, 0.3483], ["N", 0.5, 0.3333, 0.3483], ["N", 0.6667, 0.6667, 0.3483], ["N", 0.8333, 1.0, 0.3483], ["N", 0.6667, 0.1667, 0.3483], ["N", 0.8333, 0.5, 0.3483], ["N", 0.0, 0.8333, 0.3483], ["N", 1.0, 0.3333, 0.3483], ["H", 0.3333, 1.0, 0.3274], ["H", 0.1667, 0.1667, 0.3274], ["H", 0.3333, 0.5, 0.3274], ["H", 0.5, 0.8333, 0.3274], ["H", 0.6667, 0.6667, 0.3274], ["H", 0.6667, 0.1667, 0.3274], ["H", 0.8333, 0.5, 0.3274], ["H", 0.0, 0.8333, 0.3274], ["H", 1.0, 0.3333, 0.3274], ["Ga", 0.0049, 0.5026, 0.9995], ["Ga", 0.1703, 0.8342, 0.9999], ["Ga", 0.0056, 0.0032, 0.001], ["Ga", 0.1685, 0.3349, 0.0012], ["Ga", 0.3402, 0.6693, 0.0003], ["Ga", 0.3381, 0.169, 0.9998], ["Ga", 0.5017, 0.4999, 0.0009], ["Ga", 0.6727, 0.8348, 0.0006], ["Ga", 0.5018, 0.003, 0.9999], ["Ga", 0.6709, 0.3367, 0.9996], ["Ga", 0.8417, 0.6694, 0.0], ["Ga", 0.8354, 0.1692, 0.9993], ["N", 0.172, 0.668, 0.0129], ["N", 0.3355, 0.0016, 0.0131], ["N", 0.1723, 0.1698, 0.0135], ["N", 0.3364, 0.5019, 0.0135], ["N", 0.5058, 0.837, 0.013], ["N", 0.5039, 0.3346, 0.0133], ["N", 0.6715, 0.667, 0.0129], ["N", 0.8371, 0.0036, 0.013], ["N", 0.6693, 0.169, 0.0127], ["N", 0.838, 0.5017, 0.0129], ["N", 0.0046, 0.8356, 0.0135], ["N", 0.0006, 0.3343, 0.0131], ["Ga", 0.1672, 0.6667, 0.0529], ["Ga", 0.3335, 0.0002, 0.053], ["Ga", 0.1678, 0.1671, 0.0532], ["Ga", 0.3337, 0.5004, 0.0533], ["Ga", 0.5007, 0.834, 0.053], ["Ga", 0.5005, 0.3332, 0.0531], ["Ga", 0.6676, 0.6667, 0.053], ["Ga", 0.8339, 0.0009, 0.053], ["Ga", 0.6672, 0.1671, 0.0527], ["Ga", 0.8339, 0.5001, 0.0528], ["Ga", 0.0007, 0.8334, 0.0532], ["Ga", 0.9997, 0.3334, 0.053], ["N", 0.0, 0.5, 0.0662], ["N", 0.1667, 0.8333, 0.0662], ["N", 0.0, 0.0, 0.0662], ["N", 0.1667, 0.3333, 0.0662], ["N", 0.3333, 0.6667, 0.0662], ["N", 0.3333, 0.1667, 0.0662], ["N", 0.5, 0.5, 0.0662], ["N", 0.6667, 0.8333, 0.0662], ["N", 0.5, 0.0, 0.0662], ["N", 0.6667, 0.3333, 0.0662], ["N", 0.8333, 0.6667, 0.0662], ["N", 0.8333, 0.1667, 0.0662], ["Ga", 0.0, 0.5, 0.1062], ["Ga", 0.1667, 0.8333, 0.1062], ["Ga", 0.0, 0.0, 0.1062], ["Ga", 0.1667, 0.3333, 0.1062], ["Ga", 0.3333, 0.6667, 0.1062], ["Ga", 0.3333, 0.1667, 0.1062], ["Ga", 0.5, 0.5, 0.1062], ["Ga", 0.6667, 0.8333, 0.1062], ["Ga", 0.5, 0.0, 0.1062], ["Ga", 0.6667, 0.3333, 0.1062], ["Ga", 0.8333, 0.6667, 0.1062], ["Ga", 0.8333, 0.1667, 0.1062], ["N", 0.1667, 0.6667, 0.1193], ["N", 0.3333, 1.0, 0.1193], ["N", 0.1667, 0.1667, 0.1193], ["N", 0.3333, 0.5, 0.1193], ["N", 0.5, 0.8333, 0.1193], ["N", 0.5, 0.3333, 0.1193], ["N", 0.6667, 0.6667, 0.1193], ["N", 0.8333, 1.0, 0.1193], ["N", 0.6667, 0.1667, 0.1193], ["N", 0.8333, 0.5, 0.1193], ["N", 0.0, 0.8333, 0.1193], ["N", 1.0, 0.3333, 0.1193], ["Ga", 0.1667, 0.6667, 0.1593], ["Ga", 0.3333, 1.0, 0.1593], ["Ga", 0.1667, 0.1667, 0.1593], ["Ga", 0.3333, 0.5, 0.1593], ["Ga", 0.5, 0.8333, 0.1593], ["Ga", 0.5, 0.3333, 0.1593], ["Ga", 0.6667, 0.6667, 0.1593], ["Ga", 0.8333, 1.0, 0.1593], ["Ga", 0.6667, 0.1667, 0.1593], ["Ga", 0.8333, 0.5, 0.1593], ["Ga", 0.0, 0.8333, 0.1593], ["Ga", 1.0, 0.3333, 0.1593], ["N", 0.0, 0.5, 0.1724], ["N", 0.1667, 0.8333, 0.1724], ["N", 0.0, 0.0, 0.1724], ["N", 0.1667, 0.3333, 0.1724], ["N", 0.3333, 0.6667, 0.1724], ["N", 0.3333, 0.1667, 0.1724], ["N", 0.5, 0.5, 0.1724], ["N", 0.6667, 0.8333, 0.1724], ["N", 0.5, 0.0, 0.1724], ["N", 0.6667, 0.3333, 0.1724], ["N", 0.8333, 0.6667, 0.1724], ["N", 0.8333, 0.1667, 0.1724], ["Ga", 0.0, 0.5, 0.2125], ["Ga", 0.1667, 0.8333, 0.2125], ["Ga", 0.0, 0.0, 0.2125], ["Ga", 0.1667, 0.3333, 0.2125], ["Ga", 0.3333, 0.6667, 0.2125], ["Ga", 0.3333, 0.1667, 0.2125], ["Ga", 0.5, 0.5, 0.2125], ["Ga", 0.6667, 0.8333, 0.2125], ["Ga", 0.5, 0.0, 0.2125], ["Ga", 0.6667, 0.3333, 0.2125], ["Ga", 0.8333, 0.6667, 0.2125], ["Ga", 0.8333, 0.1667, 0.2125], ["N", 0.1667, 0.6667, 0.2256], ["N", 0.3333, 1.0, 0.2256], ["N", 0.1667, 0.1667, 0.2256], ["N", 0.3333, 0.5, 0.2256], ["N", 0.5, 0.8333, 0.2256], ["N", 0.5, 0.3333, 0.2256], ["N", 0.6667, 0.6667, 0.2256], ["N", 0.8333, 1.0, 0.2256], ["N", 0.6667, 0.1667, 0.2256], ["N", 0.8333, 0.5, 0.2256], ["N", 0.0, 0.8333, 0.2256], ["N", 1.0, 0.3333, 0.2256], ["H", 0.3333, 1.0, 0.2464], ["H", 0.1667, 0.1667, 0.2464], ["H", 0.3333, 0.5, 0.2464], ["H", 0.5, 0.8333, 0.2464], ["H", 0.6667, 0.6667, 0.2464], ["H", 0.6667, 0.1667, 0.2464], ["H", 0.8333, 0.5, 0.2464], ["H", 0.0, 0.8333, 0.2464], ["H", 1.0, 0.3333, 0.2464], ["O", 0.5289, 0.1823, 0.9162], ["Zn", 0.6634, 0.1608, 0.9414], ["O", 0.6524, 0.0238, 0.652], ["Zn", 0.7396, 0.9118, 0.8908], ["O", 0.1707, 0.8283, 0.9622], ["Zn", 0.4735, 0.8072, 0.7906], ["O", 0.3542, 0.6125, 0.8095], ["O", 0.3065, 0.8254, 0.9138], ["Zn", 0.04, 0.2134, 0.7328], ["O", 0.369, 0.149, 0.7686], ["O", 0.5366, 0.3656, 0.7098], ["Zn", 0.68, 0.6627, 0.9484], ["O", 0.5025, 0.2039, 0.6556], ["Zn", 0.1775, 0.1749, 0.9441], ["O", 0.678, 0.3425, 0.6116], ["Zn", 0.5029, 0.0338, 0.7201], ["O", 0.8308, 0.5218, 0.7267], ["Zn", 0.8668, 0.3579, 0.7271], ["O", 0.6704, 0.5243, 0.9205], ["Zn", 0.1389, 0.3464, 0.6807], ["O", 0.1523, 0.0176, 0.6534], ["Zn", 0.5619, 0.7801, 0.7352], ["Zn", 0.8472, 0.5115, 0.9393], ["Zn", 0.0424, 0.0415, 0.8977], ["Zn", 0.0406, 0.5258, 0.6845], ["O", 0.3226, 0.0023, 0.7129], ["O", 0.9618, 0.6674, 0.9019], ["Zn", 0.1826, 0.6715, 0.6302], ["Zn", 0.6586, 0.1653, 0.6274], ["Zn", 0.3292, 0.49, 0.944], ["Zn", 0.2547, 0.6111, 0.8864], ["O", 0.5716, 0.0589, 0.8605], ["O", 0.637, 0.9628, 0.9167], ["O", 0.4626, 0.9658, 0.8066], ["O", 0.3302, 0.4973, 0.863], ["O", 0.0043, 0.5124, 0.6113], ["O", 0.7285, 0.2072, 0.7019], ["Zn", 0.29, 0.0914, 0.8586], ["O", 0.6531, 0.5681, 0.6648], ["Zn", 0.1485, 0.8319, 0.7068], ["O", 0.9595, 0.1988, 0.6638], ["Zn", 0.8424, 0.5056, 0.6295], ["Zn", 0.8209, 0.005, 0.6281], ["O", 0.4997, 0.497, 0.6128], ["O", 0.9926, 0.0141, 0.6111], ["O", 0.4799, 0.0066, 0.6113], ["Zn", 0.9943, 0.9759, 0.6781], ["O", 0.0498, 0.8503, 0.7437], ["O", 0.689, 0.7193, 0.7188], ["O", 0.3402, 0.3377, 0.9184], ["Zn", 0.1953, 0.6776, 0.9441], ["O", 0.867, 0.3709, 0.9149], ["O", 0.5792, 0.5516, 0.8245], ["O", 0.6819, 0.8307, 0.9622], ["Zn", 0.2162, 0.0358, 0.7429], ["O", 0.3134, 0.8402, 0.6562], ["O", 0.6567, 0.8763, 0.7691], ["O", 0.6708, 0.3407, 0.9617], ["Zn", 0.4817, 0.9223, 0.8925], ["O", 0.0946, 0.5507, 0.861], ["Zn", 0.6083, 0.4052, 0.8394], ["Zn", 0.3317, 0.5172, 0.636], ["O", 0.8508, 0.4639, 0.6681], ["O", 0.7411, 0.4046, 0.8636], ["O", 0.8344, 0.0554, 0.8629], ["Zn", 0.3167, 0.3348, 0.8787], ["Zr", 0.0067, 0.3402, 0.9347], ["O", 0.1423, 0.1408, 0.8645], ["Zn", 0.7496, 0.0735, 0.7659], ["O", 0.4071, 0.7639, 0.8645], ["O", 0.3317, 0.1671, 0.611], ["Zn", 0.8914, 0.8496, 0.7261], ["Zn", 0.397, 0.5447, 0.7772], ["Zn", 0.5046, 0.8393, 0.6332], ["O", 0.0135, 0.0098, 0.9636], ["Zn", 0.5197, 0.8467, 0.9471], ["O", 0.1662, 0.9864, 0.9171], ["O", 0.3744, 0.6756, 0.7537], ["O", 0.8453, 0.6782, 0.6139], ["O", 0.0697, 0.4005, 0.7133], ["Zn", 0.9957, 0.0742, 0.8399], ["Zr", 0.7762, 0.0655, 0.6849], ["O", 0.8852, 0.0184, 0.8092], ["O", 0.1641, 0.3365, 0.9636], ["O", 0.0129, 0.5067, 0.9616], ["O", 0.1681, 0.3374, 0.6118], ["Zn", 0.381, 0.8984, 0.8424], ["O", 0.36, 0.6751, 0.962], ["Zn", 0.6407, 0.7347, 0.6803], ["Zn", 0.1758, 0.1853, 0.6311], ["O", 0.5622, 0.9019, 0.7057], ["O", 0.8358, 0.1802, 0.611], ["Zr", 0.3343, 0.0147, 0.6407], ["Zn", 0.8505, 0.0047, 0.9437], ["O", 0.2956, 0.3521, 0.6612], ["O", 0.4982, 0.0029, 0.9619], ["O", 0.3436, 0.6749, 0.6116], ["Zn", 0.9031, 0.3575, 0.7847], ["Zr", 0.5172, 0.6587, 0.8475], ["Zn", 0.0137, 0.8488, 0.9433], ["O", 0.9726, 0.7948, 0.69], ["O", 0.1906, 0.6809, 0.7061], ["O", 0.6644, 0.7197, 0.8762], ["Zn", 0.6663, 0.6641, 0.6288], ["O", 0.8037, 0.6896, 0.7761], ["O", 0.503, 0.4778, 0.7603], ["O", 0.2023, 0.2024, 0.7317], ["O", 0.6028, 0.1161, 0.7532], ["O", 0.9066, 0.2404, 0.7536], ["O", 0.1452, 0.5028, 0.6547], ["O", 0.0229, 0.5335, 0.7683], ["O", 0.4995, 0.4983, 0.9628], ["O", 0.8339, 0.1723, 0.9605], ["Zn", 0.3957, 0.2985, 0.7412], ["Zn", 0.8252, 0.6055, 0.6872], ["Zn", 0.1476, 0.8236, 0.8925], ["Zn", 0.1766, 0.5783, 0.7406], ["O", 0.9109, 0.0299, 0.7122], ["Zn", 0.797, 0.8457, 0.7905], ["Zn", 0.6472, 0.5229, 0.7897], ["O", 0.7597, 0.1922, 0.8027], ["Zr", 0.5116, 0.3385, 0.9352], ["O", 0.4653, 0.6878, 0.6625], ["Zr", 0.7096, 0.0422, 0.8327], ["Zn", 0.2089, 0.5492, 0.8345], ["O", 0.8026, 0.901, 0.6634], ["O", 0.871, 0.8793, 0.9137], ["Zn", 0.6448, 0.3042, 0.6851], ["Zn", 0.3741, 0.7634, 0.6867], ["Zn", 0.9481, 0.6568, 0.7585], ["Zn", 0.7953, 0.6796, 0.8949], ["Zn", 0.3276, 0.9924, 0.9401], ["O", 0.1709, 0.8428, 0.6123], ["Zr", 0.5291, 0.1533, 0.7865], ["Zn", 0.6029, 0.2343, 0.8792], ["O", 0.6269, 0.3475, 0.8011], ["O", 0.3483, 0.1769, 0.9616], ["O", 0.8555, 0.6759, 0.9618], ["Zn", 0.9207, 0.4926, 0.8798], ["O", 0.611, 0.8388, 0.824], ["O", 0.0153, 0.1757, 0.9196], ["O", 0.1892, 0.5127, 0.9201], ["Zn", 0.0058, 0.3404, 0.6302], ["Zn", 0.0118, 0.8602, 0.6262], ["O", 0.2248, 0.9042, 0.8568], ["Zn", 0.4663, 0.4151, 0.679], ["O", 0.6623, 0.8268, 0.6117], ["Zn", 0.6599, 0.5382, 0.7324], ["Zn", 0.5042, 0.3335, 0.6264], ["O", 0.4428, 0.2697, 0.8622]]}, "structure_after_r2scan": {"lattice_angstrom": [[9.567, 5.524, 0.0], [-9.567, 5.524, 0.0], [0.0, 0.0, 48.896]], "sites_fractional": [["Ga", 0.9994, 0.5017, 0.5735], ["Ga", 0.1656, 0.8341, 0.574], ["Ga", 0.9958, 0.0029, 0.5734], ["Ga", 0.1648, 0.3337, 0.5741], ["Ga", 0.3326, 0.6666, 0.574], ["Ga", 0.3284, 0.1639, 0.5732], ["Ga", 0.4954, 0.4979, 0.5743], ["Ga", 0.6622, 0.8314, 0.5737], ["Ga", 0.4928, 0.9987, 0.5736], ["Ga", 0.6661, 0.3334, 0.573], ["Ga", 0.8324, 0.6675, 0.5745], ["Ga", 0.8314, 0.1685, 0.5732], ["N", 0.1662, 0.6681, 0.5608], ["N", 0.3288, 0.9992, 0.56], ["N", 0.1639, 0.1671, 0.5604], ["N", 0.3317, 0.4999, 0.5608], ["N", 0.4977, 0.8343, 0.5607], ["N", 0.4975, 0.3322, 0.5611], ["N", 0.6645, 0.6646, 0.5613], ["N", 0.8284, 0.9997, 0.5605], ["N", 0.6625, 0.1653, 0.5607], ["N", 0.832, 0.5017, 0.5608], ["N", 0.9976, 0.8344, 0.5613], ["N", 0.9987, 0.3347, 0.5605], ["Ga", 0.167, 0.6671, 0.5209], ["Ga", 0.3328, 0.9998, 0.5205], ["Ga", 0.1664, 0.167, 0.5207], ["Ga", 0.3331, 0.5, 0.5209], ["Ga", 0.4997, 0.8336, 0.5209], ["Ga", 0.4997, 0.3334, 0.5209], ["Ga", 0.6665, 0.6663, 0.5211], ["Ga", 0.8326, 0.9999, 0.5207], ["Ga", 0.666, 0.1662, 0.5208], ["Ga", 0.8334, 0.5006, 0.5208], ["Ga", 0.9998, 0.8334, 0.5211], ["Ga", 0.0002, 0.3337, 0.5208], ["N", 0.0, 0.5, 0.5076], ["N", 0.1667, 0.8333, 0.5076], ["N", 0.0, 0.0, 0.5076], ["N", 0.1667, 0.3333, 0.5076], ["N", 0.3333, 0.6667, 0.5076], ["N", 0.3333, 0.1667, 0.5076], ["N", 0.5, 0.5, 0.5076], ["N", 0.6667, 0.8333, 0.5076], ["N", 0.5, 0.0, 0.5076], ["N", 0.6667, 0.3333, 0.5076], ["N", 0.8333, 0.6667, 0.5076], ["N", 0.8333, 0.1667, 0.5076], ["Ga", 0.0, 0.5, 0.4676], ["Ga", 0.1667, 0.8333, 0.4676], ["Ga", 0.0, 0.0, 0.4676], ["Ga", 0.1667, 0.3333, 0.4676], ["Ga", 0.3333, 0.6667, 0.4676], ["Ga", 0.3333, 0.1667, 0.4676], ["Ga", 0.5, 0.5, 0.4676], ["Ga", 0.6667, 0.8333, 0.4676], ["Ga", 0.5, 0.0, 0.4676], ["Ga", 0.6667, 0.3333, 0.4676], ["Ga", 0.8333, 0.6667, 0.4676], ["Ga", 0.8333, 0.1667, 0.4676], ["N", 0.1667, 0.6667, 0.4545], ["N", 0.3333, 1.0, 0.4545], ["N", 0.1667, 0.1667, 0.4545], ["N", 0.3333, 0.5, 0.4545], ["N", 0.5, 0.8333, 0.4545], ["N", 0.5, 0.3333, 0.4545], ["N", 0.6667, 0.6667, 0.4545], ["N", 0.8333, 1.0, 0.4545], ["N", 0.6667, 0.1667, 0.4545], ["N", 0.8333, 0.5, 0.4545], ["N", 0.0, 0.8333, 0.4545], ["N", 1.0, 0.3333, 0.4545], ["Ga", 0.1667, 0.6667, 0.4145], ["Ga", 0.3333, 1.0, 0.4145], ["Ga", 0.1667, 0.1667, 0.4145], ["Ga", 0.3333, 0.5, 0.4145], ["Ga", 0.5, 0.8333, 0.4145], ["Ga", 0.5, 0.3333, 0.4145], ["Ga", 0.6667, 0.6667, 0.4145], ["Ga", 0.8333, 1.0, 0.4145], ["Ga", 0.6667, 0.1667, 0.4145], ["Ga", 0.8333, 0.5, 0.4145], ["Ga", 0.0, 0.8333, 0.4145], ["Ga", 1.0, 0.3333, 0.4145], ["N", 0.0, 0.5, 0.4014], ["N", 0.1667, 0.8333, 0.4014], ["N", 0.0, 0.0, 0.4014], ["N", 0.1667, 0.3333, 0.4014], ["N", 0.3333, 0.6667, 0.4014], ["N", 0.3333, 0.1667, 0.4014], ["N", 0.5, 0.5, 0.4014], ["N", 0.6667, 0.8333, 0.4014], ["N", 0.5, 0.0, 0.4014], ["N", 0.6667, 0.3333, 0.4014], ["N", 0.8333, 0.6667, 0.4014], ["N", 0.8333, 0.1667, 0.4014], ["Ga", 0.0, 0.5, 0.3614], ["Ga", 0.1667, 0.8333, 0.3614], ["Ga", 0.0, 0.0, 0.3614], ["Ga", 0.1667, 0.3333, 0.3614], ["Ga", 0.3333, 0.6667, 0.3614], ["Ga", 0.3333, 0.1667, 0.3614], ["Ga", 0.5, 0.5, 0.3614], ["Ga", 0.6667, 0.8333, 0.3614], ["Ga", 0.5, 0.0, 0.3614], ["Ga", 0.6667, 0.3333, 0.3614], ["Ga", 0.8333, 0.6667, 0.3614], ["Ga", 0.8333, 0.1667, 0.3614], ["N", 0.1667, 0.6667, 0.3483], ["N", 0.3333, 1.0, 0.3483], ["N", 0.1667, 0.1667, 0.3483], ["N", 0.3333, 0.5, 0.3483], ["N", 0.5, 0.8333, 0.3483], ["N", 0.5, 0.3333, 0.3483], ["N", 0.6667, 0.6667, 0.3483], ["N", 0.8333, 1.0, 0.3483], ["N", 0.6667, 0.1667, 0.3483], ["N", 0.8333, 0.5, 0.3483], ["N", 0.0, 0.8333, 0.3483], ["N", 1.0, 0.3333, 0.3483], ["H", 0.3333, 1.0, 0.3274], ["H", 0.1667, 0.1667, 0.3274], ["H", 0.3333, 0.5, 0.3274], ["H", 0.5, 0.8333, 0.3274], ["H", 0.6667, 0.6667, 0.3274], ["H", 0.6667, 0.1667, 0.3274], ["H", 0.8333, 0.5, 0.3274], ["H", 0.0, 0.8333, 0.3274], ["H", 1.0, 0.3333, 0.3274], ["Ga", 0.0028, 0.5, 0.9991], ["Ga", 0.1691, 0.8321, 0.9999], ["Ga", 0.0036, 0.0007, 0.001], ["Ga", 0.1661, 0.3317, 0.0011], ["Ga", 0.338, 0.6664, 0.0002], ["Ga", 0.3359, 0.166, 0.9997], ["Ga", 0.4992, 0.4968, 0.0007], ["Ga", 0.671, 0.832, 0.0007], ["Ga", 0.5006, 0.0009, 0.9998], ["Ga", 0.6686, 0.3341, 0.9996], ["Ga", 0.8398, 0.6665, 0.9999], ["Ga", 0.8331, 0.1661, 0.9994], ["N", 0.1701, 0.6654, 0.0128], ["N", 0.3344, 0.9995, 0.0131], ["N", 0.1705, 0.1672, 0.0135], ["N", 0.3343, 0.4991, 0.0135], ["N", 0.5041, 0.8345, 0.0129], ["N", 0.5018, 0.3322, 0.0132], ["N", 0.6696, 0.664, 0.0128], ["N", 0.8354, 0.001, 0.013], ["N", 0.6678, 0.167, 0.0128], ["N", 0.8365, 0.4993, 0.0128], ["N", 0.003, 0.8332, 0.0134], ["N", 0.9989, 0.3321, 0.013], ["Ga", 0.1669, 0.6664, 0.0528], ["Ga", 0.3334, 0.0, 0.0529], ["Ga", 0.1676, 0.1669, 0.0531], ["Ga", 0.3335, 0.5001, 0.0532], ["Ga", 0.5005, 0.8338, 0.0529], ["Ga", 0.5002, 0.3329, 0.053], ["Ga", 0.6673, 0.6662, 0.0529], ["Ga", 0.8337, 0.0007, 0.053], ["Ga", 0.6669, 0.1669, 0.0527], ["Ga", 0.8338, 0.4999, 0.0527], ["Ga", 0.0005, 0.8332, 0.0531], ["Ga", 0.9994, 0.3333, 0.0529], ["N", 0.0, 0.5, 0.0662], ["N", 0.1667, 0.8333, 0.0662], ["N", 0.0, 0.0, 0.0662], ["N", 0.1667, 0.3333, 0.0662], ["N", 0.3333, 0.6667, 0.0662], ["N", 0.3333, 0.1667, 0.0662], ["N", 0.5, 0.5, 0.0662], ["N", 0.6667, 0.8333, 0.0662], ["N", 0.5, 0.0, 0.0662], ["N", 0.6667, 0.3333, 0.0662], ["N", 0.8333, 0.6667, 0.0662], ["N", 0.8333, 0.1667, 0.0662], ["Ga", 0.0, 0.5, 0.1062], ["Ga", 0.1667, 0.8333, 0.1062], ["Ga", 0.0, 0.0, 0.1062], ["Ga", 0.1667, 0.3333, 0.1062], ["Ga", 0.3333, 0.6667, 0.1062], ["Ga", 0.3333, 0.1667, 0.1062], ["Ga", 0.5, 0.5, 0.1062], ["Ga", 0.6667, 0.8333, 0.1062], ["Ga", 0.5, 0.0, 0.1062], ["Ga", 0.6667, 0.3333, 0.1062], ["Ga", 0.8333, 0.6667, 0.1062], ["Ga", 0.8333, 0.1667, 0.1062], ["N", 0.1667, 0.6667, 0.1193], ["N", 0.3333, 1.0, 0.1193], ["N", 0.1667, 0.1667, 0.1193], ["N", 0.3333, 0.5, 0.1193], ["N", 0.5, 0.8333, 0.1193], ["N", 0.5, 0.3333, 0.1193], ["N", 0.6667, 0.6667, 0.1193], ["N", 0.8333, 1.0, 0.1193], ["N", 0.6667, 0.1667, 0.1193], ["N", 0.8333, 0.5, 0.1193], ["N", 0.0, 0.8333, 0.1193], ["N", 1.0, 0.3333, 0.1193], ["Ga", 0.1667, 0.6667, 0.1593], ["Ga", 0.3333, 1.0, 0.1593], ["Ga", 0.1667, 0.1667, 0.1593], ["Ga", 0.3333, 0.5, 0.1593], ["Ga", 0.5, 0.8333, 0.1593], ["Ga", 0.5, 0.3333, 0.1593], ["Ga", 0.6667, 0.6667, 0.1593], ["Ga", 0.8333, 1.0, 0.1593], ["Ga", 0.6667, 0.1667, 0.1593], ["Ga", 0.8333, 0.5, 0.1593], ["Ga", 0.0, 0.8333, 0.1593], ["Ga", 1.0, 0.3333, 0.1593], ["N", 0.0, 0.5, 0.1724], ["N", 0.1667, 0.8333, 0.1724], ["N", 0.0, 0.0, 0.1724], ["N", 0.1667, 0.3333, 0.1724], ["N", 0.3333, 0.6667, 0.1724], ["N", 0.3333, 0.1667, 0.1724], ["N", 0.5, 0.5, 0.1724], ["N", 0.6667, 0.8333, 0.1724], ["N", 0.5, 0.0, 0.1724], ["N", 0.6667, 0.3333, 0.1724], ["N", 0.8333, 0.6667, 0.1724], ["N", 0.8333, 0.1667, 0.1724], ["Ga", 0.0, 0.5, 0.2125], ["Ga", 0.1667, 0.8333, 0.2125], ["Ga", 0.0, 0.0, 0.2125], ["Ga", 0.1667, 0.3333, 0.2125], ["Ga", 0.3333, 0.6667, 0.2125], ["Ga", 0.3333, 0.1667, 0.2125], ["Ga", 0.5, 0.5, 0.2125], ["Ga", 0.6667, 0.8333, 0.2125], ["Ga", 0.5, 0.0, 0.2125], ["Ga", 0.6667, 0.3333, 0.2125], ["Ga", 0.8333, 0.6667, 0.2125], ["Ga", 0.8333, 0.1667, 0.2125], ["N", 0.1667, 0.6667, 0.2256], ["N", 0.3333, 1.0, 0.2256], ["N", 0.1667, 0.1667, 0.2256], ["N", 0.3333, 0.5, 0.2256], ["N", 0.5, 0.8333, 0.2256], ["N", 0.5, 0.3333, 0.2256], ["N", 0.6667, 0.6667, 0.2256], ["N", 0.8333, 1.0, 0.2256], ["N", 0.6667, 0.1667, 0.2256], ["N", 0.8333, 0.5, 0.2256], ["N", 0.0, 0.8333, 0.2256], ["N", 1.0, 0.3333, 0.2256], ["H", 0.3333, 1.0, 0.2464], ["H", 0.1667, 0.1667, 0.2464], ["H", 0.3333, 0.5, 0.2464], ["H", 0.5, 0.8333, 0.2464], ["H", 0.6667, 0.6667, 0.2464], ["H", 0.6667, 0.1667, 0.2464], ["H", 0.8333, 0.5, 0.2464], ["H", 0.0, 0.8333, 0.2464], ["H", 1.0, 0.3333, 0.2464], ["O", 0.5146, 0.1684, 0.9169], ["Zn", 0.6621, 0.163, 0.9415], ["O", 0.6428, 0.0126, 0.6518], ["Zn", 0.7245, 0.8887, 0.8906], ["O", 0.1683, 0.8248, 0.9623], ["Zn", 0.4515, 0.7791, 0.7901], ["O", 0.3344, 0.5819, 0.8084], ["O", 0.2958, 0.8176, 0.9146], ["Zn", 0.0227, 0.1917, 0.733], ["O", 0.3477, 0.124, 0.7685], ["O", 0.5213, 0.3448, 0.7096], ["Zn", 0.6759, 0.6568, 0.9481], ["O", 0.4937, 0.1945, 0.6558], ["Zn", 0.1725, 0.1676, 0.9436], ["O", 0.671, 0.3346, 0.6115], ["Zn", 0.4769, 0.0051, 0.7207], ["O", 0.8127, 0.5026, 0.7254], ["Zn", 0.8551, 0.3415, 0.728], ["O", 0.6624, 0.5146, 0.9205], ["Zn", 0.1242, 0.3279, 0.6806], ["O", 0.1421, 0.0058, 0.6538], ["Zn", 0.5433, 0.7591, 0.7346], ["Zn", 0.844, 0.5059, 0.9383], ["Zn", 0.0285, 0.0251, 0.8974], ["Zn", 0.0257, 0.5073, 0.6841], ["O", 0.3018, 0.9812, 0.7129], ["O", 0.9458, 0.6388, 0.9004], ["Zn", 0.1747, 0.6624, 0.6303], ["Zn", 0.651, 0.1571, 0.6276], ["Zn", 0.3237, 0.4827, 0.9439], ["Zn", 0.2307, 0.5663, 0.884], ["O", 0.5474, 0.0234, 0.8599], ["O", 0.6214, 0.9396, 0.9155], ["O", 0.4357, 0.9345, 0.806], ["O", 0.3131, 0.4638, 0.8615], ["O", 0.999, 0.5075, 0.6113], ["O", 0.7232, 0.1948, 0.7019], ["Zn", 0.2658, 0.0565, 0.8575], ["O", 0.6385, 0.5498, 0.6642], ["Zn", 0.129, 0.8112, 0.7064], ["O", 0.9473, 0.1781, 0.6633], ["Zn", 0.8353, 0.4978, 0.6294], ["Zn", 0.8143, 0.9984, 0.6287], ["O", 0.4929, 0.4898, 0.6127], ["O", 0.9864, 0.0078, 0.6112], ["O", 0.4725, 0.0008, 0.6113], ["Zn", 0.9798, 0.9598, 0.6778], ["O", 0.0282, 0.8261, 0.7435], ["O", 0.6696, 0.6972, 0.7183], ["O", 0.3316, 0.3254, 0.9178], ["Zn", 0.1899, 0.6702, 0.9438], ["O", 0.8494, 0.3474, 0.9163], ["O", 0.5633, 0.5213, 0.825], ["O", 0.6786, 0.8253, 0.9624], ["Zn", 0.1931, 0.0109, 0.7436], ["O", 0.3033, 0.8298, 0.656], ["O", 0.6351, 0.8503, 0.7687], ["O", 0.6646, 0.3356, 0.9618], ["Zn", 0.4619, 0.8858, 0.8918], ["O", 0.0666, 0.4964, 0.8595], ["Zn", 0.5913, 0.3726, 0.8389], ["Zn", 0.323, 0.5063, 0.6361], ["O", 0.8405, 0.4492, 0.6675], ["O", 0.7188, 0.3654, 0.8634], ["O", 0.8168, 0.0296, 0.8622], ["Zn", 0.3026, 0.3035, 0.8779], ["Zr", 0.9994, 0.3277, 0.9347], ["O", 0.1237, 0.1137, 0.8633], ["Zn", 0.7298, 0.048, 0.7659], ["O", 0.3816, 0.7283, 0.8642], ["O", 0.3239, 0.1597, 0.6112], ["Zn", 0.872, 0.8273, 0.7254], ["Zn", 0.3752, 0.5175, 0.7756], ["Zn", 0.497, 0.8298, 0.6333], ["O", 0.0089, 0.0038, 0.9634], ["Zn", 0.5147, 0.8403, 0.9475], ["O", 0.1546, 0.9722, 0.9163], ["O", 0.3545, 0.6507, 0.7526], ["O", 0.8386, 0.6713, 0.6139], ["O", 0.0554, 0.3811, 0.7132], ["Zn", 0.9769, 0.0494, 0.8389], ["Zr", 0.7612, 0.0482, 0.6855], ["O", 0.8634, 0.9898, 0.8086], ["O", 0.1584, 0.3284, 0.9635], ["O", 0.0084, 0.5008, 0.9611], ["O", 0.162, 0.3309, 0.6117], ["Zn", 0.3565, 0.8638, 0.8419], ["O", 0.3542, 0.668, 0.9619], ["Zn", 0.6268, 0.716, 0.68], ["Zn", 0.167, 0.1761, 0.6313], ["O", 0.5472, 0.8848, 0.7053], ["O", 0.8293, 0.1744, 0.6111], ["Zr", 0.325, 0.0057, 0.641], ["Zn", 0.8433, 0.9947, 0.9435], ["O", 0.2828, 0.3373, 0.6612], ["O", 0.499, 1.0, 0.9619], ["O", 0.3368, 0.6679, 0.6116], ["Zn", 0.8766, 0.3292, 0.7847], ["Zr", 0.5001, 0.6297, 0.8471], ["Zn", 0.0109, 0.8435, 0.9442], ["O", 0.9561, 0.7769, 0.6891], ["O", 0.1745, 0.6625, 0.7056], ["O", 0.6496, 0.6974, 0.8754], ["Zn", 0.6596, 0.6568, 0.6289], ["O", 0.7797, 0.6612, 0.775], ["O", 0.483, 0.4509, 0.7599], ["O", 0.1834, 0.1788, 0.7318], ["O", 0.5816, 0.0894, 0.753], ["O", 0.888, 0.2152, 0.7539], ["O", 0.1345, 0.4884, 0.6547], ["O", 0.9956, 0.5033, 0.7668], ["O", 0.4938, 0.4925, 0.9625], ["O", 0.8291, 0.1641, 0.9608], ["Zn", 0.378, 0.2719, 0.7403], ["Zn", 0.8087, 0.5864, 0.687], ["Zn", 0.1324, 0.8023, 0.8934], ["Zn", 0.1582, 0.5552, 0.7397], ["O", 0.893, 0.0086, 0.7119], ["Zn", 0.774, 0.8173, 0.7897], ["Zn", 0.6257, 0.4943, 0.7896], ["O", 0.736, 0.1605, 0.8026], ["Zr", 0.5044, 0.3303, 0.935], ["O", 0.4527, 0.6738, 0.6622], ["Zr", 0.6893, 0.0127, 0.8325], ["Zn", 0.188, 0.5097, 0.833], ["O", 0.7874, 0.8829, 0.6631], ["O", 0.8585, 0.861, 0.9136], ["Zn", 0.6344, 0.287, 0.6857], ["Zn", 0.3581, 0.746, 0.6863], ["Zn", 0.9274, 0.6327, 0.758], ["Zn", 0.7856, 0.6643, 0.8943], ["Zn", 0.3269, 0.9875, 0.9389], ["O", 0.1642, 0.8373, 0.6121], ["Zr", 0.506, 0.1239, 0.7864], ["Zn", 0.5755, 0.1957, 0.8789], ["O", 0.6113, 0.32, 0.8001], ["O", 0.3424, 0.1705, 0.9616], ["O", 0.8516, 0.6698, 0.9616], ["Zn", 0.899, 0.4593, 0.879], ["O", 0.588, 0.809, 0.8236], ["O", 0.0052, 0.1623, 0.9192], ["O", 0.1809, 0.5003, 0.9201], ["Zn", 0.9976, 0.3313, 0.63], ["Zn", 0.0047, 0.8525, 0.6263], ["O", 0.1993, 0.8686, 0.8564], ["Zn", 0.4531, 0.3932, 0.6784], ["O", 0.6562, 0.8201, 0.6116], ["Zn", 0.6415, 0.5176, 0.7327], ["Zn", 0.4984, 0.3262, 0.6263], ["O", 0.4221, 0.2337, 0.8611]]}, "definitions": "The barrier for holes is the channel's valence edge less the insulator's, and that for electrons is the insulator's conduction edge less the channel's. By our own rule, the glass's valence edge passes over one filled level for every 20 anions, which in oxides usually puts it 0.2 to 0.7 eV under the highest, and with nitrogen can put it further. Its conduction edge passes over up to as many empty levels that are spread over fewer than ten atoms.", "run_times": ["r²SCAN and HSE06 on the channel's crystal (4 atoms): 11 s on 16 vCPUs (Intel Xeon).", "melt, quench and vibrations of the glass with PET-MAD, 6 runs (134 atoms): 2,871 to 3,085 s each on 4 vCPUs (AMD EPYC).", "r²SCAN relaxation of the glass in the DFT code, 6 runs (134 atoms): 192 to 820 s each on 16 vCPUs (AMD EPYC, Intel Xeon).", "levels of the glass in the DFT code, once with HSE06 and twice with dielectric-dependent PBE0, 6 runs (134 atoms): 472 to 1,155 s each on 16 vCPUs (AMD EPYC, Intel Xeon).", "melt and quench of the insulator on the channel with PET-MAD, 10 runs (318 atoms): 826 to 4,331 s each on 16 vCPUs (AMD EPYC, Intel Xeon).", "r²SCAN relaxation of the stack in the DFT code, 10 runs (408 atoms): 367 to 699 s each on 16 vCPUs (AMD EPYC, Intel Xeon)."]}